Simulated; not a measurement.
{"formula": "CaVTeO6", "space_group": "P-31c", "property": "Bader charges", "method": {"name": "r²SCAN, with Bader's analysis of the density", "program": "our DFT code", "known_error": "In our tests on over 100 crystals, our DFT code's and VASP's mean charges of an element differed by 0.01 e in the median, and by about 0.3 e at most, in perchlorates, where our DFT code's match a calculation with all the electrons."}, "notes": ["A Bader charge is not an oxidation state: in a salt it's usually smaller, and in an alloy it also counts how the atoms share the space.", "Our own script averages the atoms' charges, and gives any maximum of the density on a bond between two like atoms of a non-metal or metalloid to those atoms.", "The values leave out spin–orbit coupling.", "The remaining notes are on the crystal's structure and ground state.", "r²SCAN can choose the wrong magnetic order, or give one to a crystal that really has none."], "caution": "The crystal's structure or ground state is in some doubt; see the notes after the results.", "values": {"mean_charges_e": {"Ca": 1.69, "V": 2.21, "Te": 3.41, "O": -1.22}, "mean_basin_volumes_Å3": {"Ca": 12.5, "V": 6.9, "Te": 8.6, "O": 14.4}}, "structure": {"cell": {"a": 5.126, "c": 10.03}, "sites": [["Ca", "2b", 0, 0, 0], ["V", "2c", "1/3", "2/3", 0.25], ["Te", "2d", "2/3", "1/3", 0.25], ["O", "12i", 0.0008, 0.3758, 0.6437]], "relaxed_in": "r²SCAN", "starting_structure": "a calculated one from the Alexandria database"}, "ground_state": {"method": "r²SCAN", "program": "our DFT code", "energy_above_hull_meV_per_atom": 38, "magnetic_order": "antiferromagnetic"}, "notes_on_the_results": {"notes": ["The remaining notes are on the crystal's structure and ground state.", "In its magnetic order, a distortion strains the crystal by up to 1.7% and shifts atoms by up to 0.05 Å, which is averaged out in the structure that is given.", "Without a U, the gap in r²SCAN of a compound with moments on an open d shell can be several times too narrow."]}, "run_times": {"this_property": ["Our DFT code, r²SCAN single point with Bader charges (36 atoms, 128 k-points, spin-polarised): 99 s on 16 vCPUs (AMD EPYC)."]}}